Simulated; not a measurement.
{"subject": "A step of wet etching: the Si–N bond of Si(NH₂)₂F–NHSiH₃, attacked in water by water, helped by H₂PO₄⁻, with 3 further water molecules", "context": "The cluster is a free molecule that stands for one site of silicon nitride, with no lattice to hold it. The etchant is met in phosphate buffers. Clusters and etchants are crossed systematically, so this needn't be a workable etch, and one step's rate isn't a film's etch rate.", "cluster_smiles": "N[Si:1](N)(F)[NH:2][SiH3]", "etchant_smiles": "[OH2:3].[O-]P(O)(O)=O", "numbered_atoms": "1 is the centre, 2 leaves it, and 3 or an atom like it attacks. Protons on N, O, S and halogens are free to move, so the names are of the starting forms.", "total_charge": -1, "method": {"search": "A learned potential (OrbMol-v2), with a correction for the solvent that we fitted to DFT, searched at random for the complexes, intermediates and saddles, with protons passing directly or by way of the other molecules. It kept only paths on which the named etchant breaks the named bond, though a water may bind the centre too, and which leave the cluster's other bonds whole. So an attack by another of the molecules, on another bond or on a capping group may be faster. Most of that search ran on a quicker network that we taught to copy the potential, which then refined the lowest. All structures are closed shells, so no path by way of radicals, or of the solid's own electrons and holes, was searched.", "structures_and_vibrations": "B3LYP-D4 in PySCF, in a C-PCM continuum of water with SMD's radii (but at least 2 Å for metals), then converged the lowest candidates, followed each saddle downhill to both its ends by relaxations in short steps, and gave the vibrations, by differences of its forces. Its basis is def2-SVP on H to F, and def2-TZVP on heavier atoms without the main groups' f functions, with diffuse functions on N, chalcogens and halogens. Every structure, vibration and energy here is from DFT or beyond. ", "energies": "Final energies are single points by PySCF, in the def2-TZVPD basis with density fitting, in SMD's continuum of water at 25 °C, with SMD18's radii for Br and I and at least 2 Å for each metal. Elements past Kr have def2's scalar-relativistic core potentials, and there is no other relativity, no spin–orbit coupling and no counterpoise correction. The second continuum is C-PCM, with 1.2 times the van der Waals radii (1.32 Å for H, and at least 2.4 Å for metals) and no surface tensions. The values in a vacuum are on the same structures. There most ions with two or more negative charges don't bind their last electrons, which only the basis holds in. CCSD(T) is a composite estimate of its basis limit in a vacuum, with ωB97M-V's solvation energy added: Hartree–Fock in quadruple zeta, MP2's correlation extrapolated from triple and quadruple zeta (both by PySCF), and Psi4's DLPNO-CCSD(T) less its local MP2 in triple zeta, with its normal cut-offs, but for a tight one on pairs and looser ones on triples. The bases are jun-cc-pV(n+d)Z for H, B to F and Al to Cl, cc-pwCVnZ for the d block, and aug-cc-pwCVnZ less its highest diffuse shell for the heavier p block, with core potentials from Cu on. The d block's outer cores and the heavier p block's d shells are correlated, and other cores are frozen. On 14 small reactions of ours, the local approximation was 0.014 eV (0.6% of their mean size) from canonical CCSD(T) on average, and at most 0.04 eV (3%), and bound every complex a little too weakly.", "charges_and_bond_orders": "Charges, Wiberg's bond orders (both in intrinsic atomic orbitals) and frontier levels are ωB97M-V's in SMD. Atoms are numbered by their lines in that point's own structure, and angles are in degrees.", "free_energies": "A free energy adds to each method's energy the zero-point and thermal terms of a rigid rotor and harmonic oscillator, with Grimme's free-rotor entropy for soft modes, at 1 mol/L. Each state is the lowest arrangement that was found for it, with no symmetry number or entropy of conformers, so values are for one bond. Changes of conformer and of hydrogen bonds, the moves of protons away from an intermediate's centre or within the reactants' and products' complexes, and a metal's uptake of water are all taken to be fast.", "barriers_and_rates": "The barrier is the largest rise in free energy along the path, from the separate reactants, their complex, or any intermediate that is reached before that rise's top. B3LYP-D4, with estimated thermal terms, judges which minima off the path are so reached. But where such a minimum seemed deep enough to raise the barrier, and its way in lay within about 30 kJ/mol of that top, ωB97M-V at 25 °C settles it for all methods. Every method's barrier is along the path that is lowest by ωB97M-V, which needn't be its own lowest. Rates are Eyring's, with no tunnelling or recrossing. The continuum is that of pure water at 25 °C at every temperature, which is a rough stand-in for a hot or concentrated bath, and its own entropy is counted in the energy. Bringing molecules together costs a gas's entropy here, so a barrier from the separate reactants probably grows too fast with temperature, by roughly 15 kJ/mol in 100 K, and these rates give no reliable activation energy."}, "known_errors": "These calculations missed their check against measurements, in every method. On 31 measured rates of molecules in water, ωB97M-V's barriers are 13 kJ/mol (17%) off on average, which is over a hundredfold in rate. It orders 49 of 53 clearly different pairs of molecules' rates rightly, but its differences are about as far off as the measured ones are large. Against 19 etch rates of Si, Ge and their compounds, each taken as one site's barrier, it's 27 kJ/mol (30%) off, and orders only 16 of 21 clear pairs rightly, so it doesn't predict selectivities. Its 22 activation energies are 30 kJ/mol (51%) too low on average. No molecule tested an oxidation, fluoride's attack on Si, or any bond of Si or Ge but Si–O, and nothing tested HfO₂, ZrO₂, a low-k film or any III–V compound but AlN. For Si–N bonds, ωB97M-V's barriers are 38 kJ/mol (40%) too low on average against six etch rates of silicon nitride, and they wrongly make it faster than silica in dilute HF. Water's own path also runs in such a bath, so a barrier above water's doesn't mean that this etchant slows the step. In our own tests, three new searches in place of the one, with an earlier and less thorough way of following them up, moved 102 barriers by 4 kJ/mol (6%) on average, 13 of them by over 10, and by at most 26. Converging and vibrating the structures again in a triple-zeta basis on every atom moved 21 smaller cases' barriers by 1.2 kJ/mol (1.4%) on average, and by at most 4. The forces leave out the grid's response. Adding it, on a finer grid, moved 34 structures' free energies by 0.3 kJ/mol on average (0.4% of a typical barrier), and by at most 3.", "separate_reactants": {"about": "The zero of every level is the cluster alone at 1 mol/L, and the etchant together with its waters at 1 mol/L, each in the continuum.", "cluster": {"centre": "Si2", "centre's_charge": 1.85, "centre's_neighbours": [{"atoms": "Si2–N5", "group": "NH(Si), which leaves", "length_ang": 1.715, "bond_order": 0.76, "charge": -1.21, "hydrogen_bonds_accepted": 0}, {"atoms": "Si2–N1", "group": "NH₂", "length_ang": 1.704, "bond_order": 0.82, "charge": -1.06, "hydrogen_bonds_accepted": 0, "angle_from_the_leaving_atom": 121}, {"atoms": "Si2–N3", "group": "NH₂", "length_ang": 1.691, "bond_order": 0.86, "charge": -1.05, "hydrogen_bonds_accepted": 0, "angle_from_the_leaving_atom": 106}, {"atoms": "Si2–F4", "group": "F", "length_ang": 1.635, "bond_order": 0.59, "charge": -0.6, "hydrogen_bonds_accepted": 0, "angle_from_the_leaving_atom": 104}], "highest_filled_eV": -9.524, "lowest_empty_eV": 0.815}, "etchant_with_its_waters": {"molecules": "H₂PO₄⁻ + 4 H₂O", "highest_filled_eV": -10.223}}, "mechanism": "associative: the centre takes a new group, and the bond breaks afterwards", "lowest_path_found": [{"point": "the reactants' complex", "molecules": "Si₂H₈N₃F + H₂PO₄⁻ + 4 H₂O", "free_energy_at_25_C_kJ_per_mol": {"ωB97M-V": 14.6, "PBE0-D3(BJ)": 5.3, "r²SCAN-D4": 8.1, "LC-ωPBE-D3(BJ)": 10.4, "ωB97M-V in C-PCM": 17.1}, "energy_without_thermal_terms_by_ωB97M-V_kJ_per_mol": -44.0, "centre": "Si2", "centre's_charge": 1.86, "centre's_neighbours": [{"atoms": "Si2–N5", "group": "NH(Si), which leaves", "length_ang": 1.697, "bond_order": 0.81, "charge": -1.21, "hydrogen_bonds_accepted": 0}, {"atoms": "Si2–N1", "group": "NH₂", "length_ang": 1.727, "bond_order": 0.76, "charge": -1.02, "hydrogen_bonds_accepted": 1, "angle_from_the_leaving_atom": 113}, {"atoms": "Si2–N3", "group": "NH₂", "length_ang": 1.71, "bond_order": 0.81, "charge": -1.03, "hydrogen_bonds_accepted": 1, "angle_from_the_leaving_atom": 111}, {"atoms": "Si2–F4", "group": "F", "length_ang": 1.627, "bond_order": 0.61, "charge": -0.59, "hydrogen_bonds_accepted": 0, "angle_from_the_leaving_atom": 105}]}, {"point": "saddle 1", "what": "Between the two ends of its descents, Si2–O14 forms.", "unstable_mode_per_cm": "36i", "that_mode_mostly_changes": ["Si2–O14"], "free_energy_at_25_C_kJ_per_mol": {"ωB97M-V": 37.9, "PBE0-D3(BJ)": 34.2, "r²SCAN-D4": 32.3, "LC-ωPBE-D3(BJ)": 37.6, "ωB97M-V in C-PCM": 39.3}, "energy_without_thermal_terms_by_ωB97M-V_kJ_per_mol": -28.7, "centre": "Si2", "centre's_charge": 1.86, "centre's_neighbours": [{"atoms": "Si2–N5", "group": "NH(Si), which leaves", "length_ang": 1.709, "bond_order": 0.79, "charge": -1.2, "hydrogen_bonds_accepted": 0}, {"atoms": "Si2–N1", "group": "NH₂", "length_ang": 1.738, "bond_order": 0.75, "charge": -1.0, "hydrogen_bonds_accepted": 1, "angle_from_the_leaving_atom": 117}, {"atoms": "Si2–N3", "group": "NH₂", "length_ang": 1.732, "bond_order": 0.76, "charge": -1.0, "hydrogen_bonds_accepted": 1, "angle_from_the_leaving_atom": 115}, {"atoms": "Si2–F4", "group": "F", "length_ang": 1.641, "bond_order": 0.59, "charge": -0.6, "hydrogen_bonds_accepted": 0, "angle_from_the_leaving_atom": 105}, {"atoms": "Si2–O14", "group": "OH₂", "length_ang": 2.67, "bond_order": 0.1, "charge": -0.8, "hydrogen_bonds_accepted": 0, "angle_from_the_leaving_atom": 83}]}, {"point": "intermediate 1", "what": "an adduct", "molecules": "Si₂H₁₀N₃OF + H₂PO₄⁻ + 3 H₂O", "free_energy_at_25_C_kJ_per_mol": {"ωB97M-V": 24.5, "PBE0-D3(BJ)": 15.3, "r²SCAN-D4": 11.7, "LC-ωPBE-D3(BJ)": 18.5, "ωB97M-V in C-PCM": 25.8}, "energy_without_thermal_terms_by_ωB97M-V_kJ_per_mol": -47.4, "centre": "Si2", "centre's_charge": 1.8, "centre's_neighbours": [{"atoms": "Si2–N5", "group": "NH(Si), which leaves", "length_ang": 1.728, "bond_order": 0.77, "charge": -1.19, "hydrogen_bonds_accepted": 0}, {"atoms": "Si2–N1", "group": "NH₂", "length_ang": 1.768, "bond_order": 0.7, "charge": -0.98, "hydrogen_bonds_accepted": 1, "angle_from_the_leaving_atom": 120}, {"atoms": "Si2–N3", "group": "NH₂", "length_ang": 1.761, "bond_order": 0.72, "charge": -0.99, "hydrogen_bonds_accepted": 1, "angle_from_the_leaving_atom": 122}, {"atoms": "Si2–F4", "group": "F", "length_ang": 1.713, "bond_order": 0.48, "charge": -0.64, "hydrogen_bonds_accepted": 0, "angle_from_the_leaving_atom": 93}, {"atoms": "Si2–O14", "group": "OH₂", "length_ang": 1.936, "bond_order": 0.38, "charge": -0.73, "hydrogen_bonds_accepted": 0, "angle_from_the_leaving_atom": 89}]}, {"point": "saddle 2", "what": "Between the two ends of its descents, H27 moves from O11 to N1.", "unstable_mode_per_cm": "717i", "that_mode_mostly_changes": ["N1–H27", "O11–H27"], "free_energy_at_25_C_kJ_per_mol": {"ωB97M-V": 24.1, "PBE0-D3(BJ)": 11.3, "r²SCAN-D4": 6.0, "LC-ωPBE-D3(BJ)": 15.2, "ωB97M-V in C-PCM": 27.9}, "energy_without_thermal_terms_by_ωB97M-V_kJ_per_mol": -42.2, "note": "By ωB97M-V, with the thermal terms, it lies under a neighbouring minimum, and so is no barrier from that side.", "centre": "Si2", "centre's_charge": 1.81, "centre's_neighbours": [{"atoms": "Si2–N5", "group": "NH(Si), which leaves", "length_ang": 1.724, "bond_order": 0.78, "charge": -1.18, "hydrogen_bonds_accepted": 0}, {"atoms": "Si2–N1", "group": "NH₂", "length_ang": 1.795, "bond_order": 0.65, "charge": -0.92, "hydrogen_bonds_accepted": 1, "angle_from_the_leaving_atom": 119}, {"atoms": "Si2–N3", "group": "NH₂", "length_ang": 1.752, "bond_order": 0.74, "charge": -1.0, "hydrogen_bonds_accepted": 1, "angle_from_the_leaving_atom": 125}, {"atoms": "Si2–F4", "group": "F", "length_ang": 1.712, "bond_order": 0.48, "charge": -0.64, "hydrogen_bonds_accepted": 0, "angle_from_the_leaving_atom": 93}, {"atoms": "Si2–O14", "group": "OH₂", "length_ang": 1.916, "bond_order": 0.4, "charge": -0.73, "hydrogen_bonds_accepted": 0, "angle_from_the_leaving_atom": 90}], "other_changing_bonds": [{"atoms": "N1–H27", "length_ang": 1.372, "bond_order": 0.36}, {"atoms": "O11–H27", "length_ang": 1.154, "bond_order": 0.49}]}, {"point": "intermediate 2", "what": "an adduct", "molecules": "Si₂H₁₁N₃OF⁺ + HPO₄²⁻ + 3 H₂O", "free_energy_at_25_C_kJ_per_mol": {"ωB97M-V": 14.2, "PBE0-D3(BJ)": 3.2, "r²SCAN-D4": -0.8, "LC-ωPBE-D3(BJ)": 4.6, "ωB97M-V in C-PCM": 24.7}, "energy_without_thermal_terms_by_ωB97M-V_kJ_per_mol": -61.2, "centre": "Si2", "centre's_charge": 1.82, "centre's_neighbours": [{"atoms": "Si2–N5", "group": "NH(Si), which leaves", "length_ang": 1.717, "bond_order": 0.8, "charge": -1.18, "hydrogen_bonds_accepted": 0}, {"atoms": "Si2–N1", "group": "NH₃", "length_ang": 1.866, "bond_order": 0.53, "charge": -0.79, "hydrogen_bonds_accepted": 0, "angle_from_the_leaving_atom": 115}, {"atoms": "Si2–N3", "group": "NH₂", "length_ang": 1.734, "bond_order": 0.79, "charge": -1.0, "hydrogen_bonds_accepted": 1, "angle_from_the_leaving_atom": 130}, {"atoms": "Si2–F4", "group": "F", "length_ang": 1.71, "bond_order": 0.48, "charge": -0.64, "hydrogen_bonds_accepted": 0, "angle_from_the_leaving_atom": 92}, {"atoms": "Si2–O14", "group": "OH₂", "length_ang": 1.85, "bond_order": 0.45, "charge": -0.75, "hydrogen_bonds_accepted": 0, "angle_from_the_leaving_atom": 91}]}, {"point": "saddle 3", "what": "Between the two ends of its descents, H30 moves from O14 to O8.", "unstable_mode_per_cm": "440i", "that_mode_mostly_changes": ["O8–H30", "O14–H30"], "free_energy_at_25_C_kJ_per_mol": {"ωB97M-V": 3.1, "PBE0-D3(BJ)": -6.5, "r²SCAN-D4": -11.2, "LC-ωPBE-D3(BJ)": -7.8, "ωB97M-V in C-PCM": 13.6}, "energy_without_thermal_terms_by_ωB97M-V_kJ_per_mol": -59.9, "note": "By ωB97M-V, with the thermal terms, it lies under a neighbouring minimum, and so is no barrier from that side.", "centre": "Si2", "centre's_charge": 1.81, "centre's_neighbours": [{"atoms": "Si2–N5", "group": "NH(Si), which leaves", "length_ang": 1.721, "bond_order": 0.8, "charge": -1.18, "hydrogen_bonds_accepted": 0}, {"atoms": "Si2–N1", "group": "NH₃", "length_ang": 1.875, "bond_order": 0.52, "charge": -0.79, "hydrogen_bonds_accepted": 0, "angle_from_the_leaving_atom": 115}, {"atoms": "Si2–N3", "group": "NH₂", "length_ang": 1.736, "bond_order": 0.78, "charge": -1.0, "hydrogen_bonds_accepted": 1, "angle_from_the_leaving_atom": 131}, {"atoms": "Si2–F4", "group": "F", "length_ang": 1.722, "bond_order": 0.47, "charge": -0.64, "hydrogen_bonds_accepted": 0, "angle_from_the_leaving_atom": 91}, {"atoms": "Si2–O14", "group": "OH₂", "length_ang": 1.816, "bond_order": 0.48, "charge": -0.79, "hydrogen_bonds_accepted": 0, "angle_from_the_leaving_atom": 92}], "other_changing_bonds": [{"atoms": "O8–H30", "length_ang": 1.275, "bond_order": 0.36}, {"atoms": "O14–H30", "length_ang": 1.15, "bond_order": 0.48}]}, {"point": "intermediate 3", "what": "an adduct", "molecules": "Si₂H₁₀N₃OF + H₂PO₄⁻ + 3 H₂O", "free_energy_at_25_C_kJ_per_mol": {"ωB97M-V": -30.8, "PBE0-D3(BJ)": -36.5, "r²SCAN-D4": -37.6, "LC-ωPBE-D3(BJ)": -40.3, "ωB97M-V in C-PCM": -24.2}, "energy_without_thermal_terms_by_ωB97M-V_kJ_per_mol": -95.2, "centre": "Si2", "centre's_charge": 1.81, "centre's_neighbours": [{"atoms": "Si2–N5", "group": "NH(Si), which leaves", "length_ang": 1.76, "bond_order": 0.71, "charge": -1.16, "hydrogen_bonds_accepted": 1}, {"atoms": "Si2–N1", "group": "NH₂", "length_ang": 1.76, "bond_order": 0.72, "charge": -0.99, "hydrogen_bonds_accepted": 1, "angle_from_the_leaving_atom": 121}, {"atoms": "Si2–N3", "group": "NH₃", "length_ang": 1.953, "bond_order": 0.45, "charge": -0.78, "hydrogen_bonds_accepted": 0, "angle_from_the_leaving_atom": 90}, {"atoms": "Si2–F4", "group": "F", "length_ang": 1.727, "bond_order": 0.48, "charge": -0.64, "hydrogen_bonds_accepted": 0, "angle_from_the_leaving_atom": 90}, {"atoms": "Si2–O14", "group": "OH", "length_ang": 1.677, "bond_order": 0.71, "charge": -0.92, "hydrogen_bonds_accepted": 0, "angle_from_the_leaving_atom": 119}], "imaginary_modes_counted_as_real_per_cm": ["37i", "4i"]}, {"point": "saddle 4", "what": "Between the two ends of its descents, H33 moves from O10 to N1.", "unstable_mode_per_cm": "961i", "that_mode_mostly_changes": ["N1–H33", "O10–H33"], "free_energy_at_25_C_kJ_per_mol": {"ωB97M-V": -23.2, "PBE0-D3(BJ)": -34.1, "r²SCAN-D4": -37.4, "LC-ωPBE-D3(BJ)": -36.5, "ωB97M-V in C-PCM": -12.0}, "energy_without_thermal_terms_by_ωB97M-V_kJ_per_mol": -83.0, "centre": "Si2", "centre's_charge": 1.83, "centre's_neighbours": [{"atoms": "Si2–N5", "group": "NH(Si), which leaves", "length_ang": 1.746, "bond_order": 0.74, "charge": -1.16, "hydrogen_bonds_accepted": 1}, {"atoms": "Si2–N1", "group": "NH₂", "length_ang": 1.802, "bond_order": 0.63, "charge": -0.91, "hydrogen_bonds_accepted": 1, "angle_from_the_leaving_atom": 119}, {"atoms": "Si2–N3", "group": "NH₃", "length_ang": 1.941, "bond_order": 0.46, "charge": -0.78, "hydrogen_bonds_accepted": 0, "angle_from_the_leaving_atom": 91}, {"atoms": "Si2–F4", "group": "F", "length_ang": 1.72, "bond_order": 0.48, "charge": -0.63, "hydrogen_bonds_accepted": 0, "angle_from_the_leaving_atom": 90}, {"atoms": "Si2–O14", "group": "OH", "length_ang": 1.67, "bond_order": 0.73, "charge": -0.91, "hydrogen_bonds_accepted": 0, "angle_from_the_leaving_atom": 123}], "other_changing_bonds": [{"atoms": "N1–H33", "length_ang": 1.307, "bond_order": 0.41}, {"atoms": "O10–H33", "length_ang": 1.204, "bond_order": 0.43}]}, {"point": "intermediate 4", "what": "an adduct", "molecules": "Si₂H₁₁N₃OF⁺ + HPO₄²⁻ + 3 H₂O", "free_energy_at_25_C_kJ_per_mol": {"ωB97M-V": -29.9, "PBE0-D3(BJ)": -35.0, "r²SCAN-D4": -37.9, "LC-ωPBE-D3(BJ)": -39.1, "ωB97M-V in C-PCM": -16.6}, "energy_without_thermal_terms_by_ωB97M-V_kJ_per_mol": -99.7, "centre": "Si2", "centre's_charge": 1.84, "centre's_neighbours": [{"atoms": "Si2–N5", "group": "NH(Si), which leaves", "length_ang": 1.711, "bond_order": 0.81, "charge": -1.19, "hydrogen_bonds_accepted": 0}, {"atoms": "Si2–N1", "group": "NH₃", "length_ang": 1.944, "bond_order": 0.46, "charge": -0.78, "hydrogen_bonds_accepted": 0, "angle_from_the_leaving_atom": 91}, {"atoms": "Si2–N3", "group": "NH₃", "length_ang": 1.847, "bond_order": 0.54, "charge": -0.82, "hydrogen_bonds_accepted": 0, "angle_from_the_leaving_atom": 118}, {"atoms": "Si2–F4", "group": "F", "length_ang": 1.715, "bond_order": 0.49, "charge": -0.63, "hydrogen_bonds_accepted": 0, "angle_from_the_leaving_atom": 92}, {"atoms": "Si2–O13", "group": "OH", "length_ang": 1.666, "bond_order": 0.74, "charge": -0.91, "hydrogen_bonds_accepted": 0, "angle_from_the_leaving_atom": 127}]}, {"point": "saddle 5", "what": "Between the two ends of its descents, Si2–O7 forms.", "unstable_mode_per_cm": "50i", "that_mode_mostly_changes": ["Si2–O7"], "free_energy_at_25_C_kJ_per_mol": {"ωB97M-V": -7.3, "PBE0-D3(BJ)": -6.0, "r²SCAN-D4": -13.6, "LC-ωPBE-D3(BJ)": -11.2, "ωB97M-V in C-PCM": 3.6}, "energy_without_thermal_terms_by_ωB97M-V_kJ_per_mol": -83.9, "centre": "Si2", "centre's_charge": 1.83, "centre's_neighbours": [{"atoms": "Si2–N5", "group": "NH(Si), which leaves", "length_ang": 1.732, "bond_order": 0.72, "charge": -1.21, "hydrogen_bonds_accepted": 0}, {"atoms": "Si2–N1", "group": "NH₃", "length_ang": 1.935, "bond_order": 0.46, "charge": -0.75, "hydrogen_bonds_accepted": 0, "angle_from_the_leaving_atom": 100}, {"atoms": "Si2–N3", "group": "NH₃", "length_ang": 1.916, "bond_order": 0.5, "charge": -0.76, "hydrogen_bonds_accepted": 0, "angle_from_the_leaving_atom": 101}, {"atoms": "Si2–F4", "group": "F", "length_ang": 1.678, "bond_order": 0.54, "charge": -0.62, "hydrogen_bonds_accepted": 0, "angle_from_the_leaving_atom": 100}, {"atoms": "Si2–O7", "group": "OH₂", "length_ang": 2.598, "bond_order": 0.12, "charge": -0.79, "hydrogen_bonds_accepted": 0, "angle_from_the_leaving_atom": 176}, {"atoms": "Si2–O13", "group": "OH", "length_ang": 1.667, "bond_order": 0.71, "charge": -0.95, "hydrogen_bonds_accepted": 0, "angle_from_the_leaving_atom": 103}]}, {"point": "intermediate 5", "what": "an adduct", "molecules": "Si₂H₁₃N₃O₂F⁺ + HPO₄²⁻ + 2 H₂O", "free_energy_at_25_C_kJ_per_mol": {"ωB97M-V": -17.7, "PBE0-D3(BJ)": -18.0, "r²SCAN-D4": -28.3, "LC-ωPBE-D3(BJ)": -25.6, "ωB97M-V in C-PCM": -3.6}, "energy_without_thermal_terms_by_ωB97M-V_kJ_per_mol": -99.2, "centre": "Si2", "centre's_charge": 1.81, "centre's_neighbours": [{"atoms": "Si2–N5", "group": "NH(Si), which leaves", "length_ang": 1.774, "bond_order": 0.67, "charge": -1.2, "hydrogen_bonds_accepted": 0}, {"atoms": "Si2–N1", "group": "NH₃", "length_ang": 1.949, "bond_order": 0.45, "charge": -0.75, "hydrogen_bonds_accepted": 0, "angle_from_the_leaving_atom": 94}, {"atoms": "Si2–N3", "group": "NH₃", "length_ang": 1.951, "bond_order": 0.46, "charge": -0.76, "hydrogen_bonds_accepted": 0, "angle_from_the_leaving_atom": 94}, {"atoms": "Si2–F4", "group": "F", "length_ang": 1.705, "bond_order": 0.5, "charge": -0.65, "hydrogen_bonds_accepted": 0, "angle_from_the_leaving_atom": 93}, {"atoms": "Si2–O7", "group": "OH₂", "length_ang": 1.911, "bond_order": 0.4, "charge": -0.72, "hydrogen_bonds_accepted": 0, "angle_from_the_leaving_atom": 176}, {"atoms": "Si2–O13", "group": "OH", "length_ang": 1.716, "bond_order": 0.6, "charge": -0.9, "hydrogen_bonds_accepted": 1, "angle_from_the_leaving_atom": 95}]}, {"point": "saddle 6", "what": "Between the two ends of its descents, H28 moves from O7 to O8.", "unstable_mode_per_cm": "564i", "that_mode_mostly_changes": ["O8–H28", "O7–H28"], "free_energy_at_25_C_kJ_per_mol": {"ωB97M-V": -21.2, "PBE0-D3(BJ)": -22.4, "r²SCAN-D4": -34.7, "LC-ωPBE-D3(BJ)": -30.2, "ωB97M-V in C-PCM": -9.8}, "energy_without_thermal_terms_by_ωB97M-V_kJ_per_mol": -96.9, "note": "By ωB97M-V, with the thermal terms, it lies under a neighbouring minimum, and so is no barrier from that side.", "centre": "Si2", "centre's_charge": 1.79, "centre's_neighbours": [{"atoms": "Si2–N5", "group": "NH(Si), which leaves", "length_ang": 1.778, "bond_order": 0.67, "charge": -1.19, "hydrogen_bonds_accepted": 0}, {"atoms": "Si2–N1", "group": "NH₃", "length_ang": 1.986, "bond_order": 0.44, "charge": -0.75, "hydrogen_bonds_accepted": 0, "angle_from_the_leaving_atom": 176}, {"atoms": "Si2–N3", "group": "NH₃", "length_ang": 1.988, "bond_order": 0.42, "charge": -0.76, "hydrogen_bonds_accepted": 0, "angle_from_the_leaving_atom": 94}, {"atoms": "Si2–F4", "group": "F", "length_ang": 1.72, "bond_order": 0.48, "charge": -0.64, "hydrogen_bonds_accepted": 0, "angle_from_the_leaving_atom": 90}, {"atoms": "Si2–O7", "group": "OH₂", "length_ang": 1.82, "bond_order": 0.49, "charge": -0.78, "hydrogen_bonds_accepted": 0, "angle_from_the_leaving_atom": 96}, {"atoms": "Si2–O13", "group": "OH", "length_ang": 1.739, "bond_order": 0.59, "charge": -0.91, "hydrogen_bonds_accepted": 1, "angle_from_the_leaving_atom": 96}], "other_changing_bonds": [{"atoms": "O7–H28", "length_ang": 1.169, "bond_order": 0.45}, {"atoms": "O8–H28", "length_ang": 1.247, "bond_order": 0.39}]}, {"point": "intermediate 6", "what": "an adduct", "molecules": "Si₂H₁₂N₃O₂F + H₂PO₄⁻ + 2 H₂O", "free_energy_at_25_C_kJ_per_mol": {"ωB97M-V": -41.6, "PBE0-D3(BJ)": -40.4, "r²SCAN-D4": -48.8, "LC-ωPBE-D3(BJ)": -50.1, "ωB97M-V in C-PCM": -37.6}, "energy_without_thermal_terms_by_ωB97M-V_kJ_per_mol": -112.1, "centre": "Si2", "centre's_charge": 1.8, "centre's_neighbours": [{"atoms": "Si2–N5", "group": "NH(Si), which leaves", "length_ang": 1.792, "bond_order": 0.65, "charge": -1.19, "hydrogen_bonds_accepted": 0}, {"atoms": "Si2–N1", "group": "NH₃", "length_ang": 1.975, "bond_order": 0.43, "charge": -0.75, "hydrogen_bonds_accepted": 0, "angle_from_the_leaving_atom": 91}, {"atoms": "Si2–N3", "group": "NH₃", "length_ang": 1.98, "bond_order": 0.43, "charge": -0.75, "hydrogen_bonds_accepted": 0, "angle_from_the_leaving_atom": 91}, {"atoms": "Si2–F4", "group": "F", "length_ang": 1.725, "bond_order": 0.48, "charge": -0.66, "hydrogen_bonds_accepted": 0, "angle_from_the_leaving_atom": 91}, {"atoms": "Si2–O7", "group": "OH", "length_ang": 1.784, "bond_order": 0.55, "charge": -0.88, "hydrogen_bonds_accepted": 1, "angle_from_the_leaving_atom": 179}, {"atoms": "Si2–O13", "group": "OH", "length_ang": 1.744, "bond_order": 0.56, "charge": -0.89, "hydrogen_bonds_accepted": 1, "angle_from_the_leaving_atom": 91}], "imaginary_modes_counted_as_real_per_cm": ["45i"]}, {"point": "saddle 7", "what": "Between the two ends of its descents, H28 moves from O8 to N5.", "unstable_mode_per_cm": "860i", "that_mode_mostly_changes": ["N5–H28", "O8–H28"], "free_energy_at_25_C_kJ_per_mol": {"ωB97M-V": -31.9, "PBE0-D3(BJ)": -36.8, "r²SCAN-D4": -48.3, "LC-ωPBE-D3(BJ)": -43.2, "ωB97M-V in C-PCM": -16.9}, "energy_without_thermal_terms_by_ωB97M-V_kJ_per_mol": -110.5, "centre": "Si2", "centre's_charge": 1.79, "centre's_neighbours": [{"atoms": "Si2–N5", "group": "NH(Si), which leaves", "length_ang": 1.874, "bond_order": 0.55, "charge": -1.06, "hydrogen_bonds_accepted": 1}, {"atoms": "Si2–N1", "group": "NH₃", "length_ang": 1.993, "bond_order": 0.43, "charge": -0.75, "hydrogen_bonds_accepted": 0, "angle_from_the_leaving_atom": 174}, {"atoms": "Si2–N3", "group": "NH₃", "length_ang": 1.988, "bond_order": 0.44, "charge": -0.76, "hydrogen_bonds_accepted": 0, "angle_from_the_leaving_atom": 88}, {"atoms": "Si2–F4", "group": "F", "length_ang": 1.727, "bond_order": 0.47, "charge": -0.64, "hydrogen_bonds_accepted": 0, "angle_from_the_leaving_atom": 91}, {"atoms": "Si2–O7", "group": "OH", "length_ang": 1.72, "bond_order": 0.61, "charge": -0.92, "hydrogen_bonds_accepted": 1, "angle_from_the_leaving_atom": 95}, {"atoms": "Si2–O13", "group": "OH", "length_ang": 1.744, "bond_order": 0.59, "charge": -0.9, "hydrogen_bonds_accepted": 1, "angle_from_the_leaving_atom": 95}], "other_changing_bonds": [{"atoms": "N5–H28", "length_ang": 1.356, "bond_order": 0.37}, {"atoms": "O8–H28", "length_ang": 1.166, "bond_order": 0.47}], "other_imaginary_modes_counted_as_real_per_cm": ["9i"]}, {"point": "intermediate 7", "what": "an adduct", "molecules": "Si₂H₁₃N₃O₂F⁺ + HPO₄²⁻ + 2 H₂O", "free_energy_at_25_C_kJ_per_mol": {"ωB97M-V": -50.1, "PBE0-D3(BJ)": -49.8, "r²SCAN-D4": -56.2, "LC-ωPBE-D3(BJ)": -62.5, "ωB97M-V in C-PCM": -25.3}, "energy_without_thermal_terms_by_ωB97M-V_kJ_per_mol": -136.5, "centre": "Si2", "centre's_charge": 1.81, "centre's_neighbours": [{"atoms": "Si2–N5", "group": "NH₂(Si), which leaves", "length_ang": 1.953, "bond_order": 0.46, "charge": -0.94, "hydrogen_bonds_accepted": 0}, {"atoms": "Si2–N1", "group": "NH₃", "length_ang": 1.964, "bond_order": 0.45, "charge": -0.76, "hydrogen_bonds_accepted": 0, "angle_from_the_leaving_atom": 173}, {"atoms": "Si2–N3", "group": "NH₃", "length_ang": 1.941, "bond_order": 0.48, "charge": -0.77, "hydrogen_bonds_accepted": 0, "angle_from_the_leaving_atom": 88}, {"atoms": "Si2–F4", "group": "F", "length_ang": 1.706, "bond_order": 0.5, "charge": -0.64, "hydrogen_bonds_accepted": 0, "angle_from_the_leaving_atom": 89}, {"atoms": "Si2–O7", "group": "OH", "length_ang": 1.719, "bond_order": 0.62, "charge": -0.93, "hydrogen_bonds_accepted": 0, "angle_from_the_leaving_atom": 93}, {"atoms": "Si2–O13", "group": "OH", "length_ang": 1.738, "bond_order": 0.57, "charge": -0.88, "hydrogen_bonds_accepted": 2, "angle_from_the_leaving_atom": 92}], "imaginary_modes_counted_as_real_per_cm": ["22i"]}, {"point": "saddle 8", "what": "Between the two ends of its descents, Si2–N5 breaks.", "unstable_mode_per_cm": "91i", "that_mode_mostly_changes": ["Si2–N5"], "free_energy_at_25_C_kJ_per_mol": {"ωB97M-V": -24.7, "PBE0-D3(BJ)": -22.5, "r²SCAN-D4": -31.9, "LC-ωPBE-D3(BJ)": -29.9, "ωB97M-V in C-PCM": -9.8}, "energy_without_thermal_terms_by_ωB97M-V_kJ_per_mol": -102.2, "centre": "Si2", "centre's_charge": 1.86, "centre's_neighbours": [{"atoms": "Si2–N5", "group": "NH₂(Si), which leaves", "length_ang": 2.756, "bond_order": 0.11, "charge": -1.01, "hydrogen_bonds_accepted": 0}, {"atoms": "Si2–N1", "group": "NH₃", "length_ang": 1.907, "bond_order": 0.49, "charge": -0.78, "hydrogen_bonds_accepted": 0, "angle_from_the_leaving_atom": 81}, {"atoms": "Si2–N3", "group": "NH₃", "length_ang": 1.918, "bond_order": 0.49, "charge": -0.77, "hydrogen_bonds_accepted": 0, "angle_from_the_leaving_atom": 77}, {"atoms": "Si2–F4", "group": "F", "length_ang": 1.678, "bond_order": 0.54, "charge": -0.61, "hydrogen_bonds_accepted": 0, "angle_from_the_leaving_atom": 82}, {"atoms": "Si2–O7", "group": "OH", "length_ang": 1.686, "bond_order": 0.7, "charge": -0.92, "hydrogen_bonds_accepted": 0, "angle_from_the_leaving_atom": 78}, {"atoms": "Si2–O13", "group": "OH", "length_ang": 1.658, "bond_order": 0.71, "charge": -0.93, "hydrogen_bonds_accepted": 1, "angle_from_the_leaving_atom": 174}]}, {"point": "the products' complex", "molecules": "SiH₈N₂O₂F⁺ + HPO₄²⁻ + SiH₅N + 2 H₂O", "free_energy_at_25_C_kJ_per_mol": {"ωB97M-V": -66.2, "PBE0-D3(BJ)": -70.8, "r²SCAN-D4": -80.2, "LC-ωPBE-D3(BJ)": -71.4, "ωB97M-V in C-PCM": -52.5}, "energy_without_thermal_terms_by_ωB97M-V_kJ_per_mol": -134.6, "centre": "Si2", "centre's_charge": 1.9, "centre's_neighbours": [{"atoms": "Si2–N5", "group": "NH₂(Si), which leaves", "length_ang": 5.369, "bond_order": 0, "charge": -1.02, "hydrogen_bonds_accepted": 1}, {"atoms": "Si2–N1", "group": "NH₃", "length_ang": 1.938, "bond_order": 0.47, "charge": -0.78, "hydrogen_bonds_accepted": 0}, {"atoms": "Si2–N3", "group": "NH₃", "length_ang": 1.944, "bond_order": 0.45, "charge": -0.76, "hydrogen_bonds_accepted": 0}, {"atoms": "Si2–F4", "group": "F", "length_ang": 1.647, "bond_order": 0.57, "charge": -0.61, "hydrogen_bonds_accepted": 0}, {"atoms": "Si2–O7", "group": "OH", "length_ang": 1.639, "bond_order": 0.76, "charge": -0.95, "hydrogen_bonds_accepted": 0}, {"atoms": "Si2–O13", "group": "OH", "length_ang": 1.634, "bond_order": 0.78, "charge": -0.96, "hydrogen_bonds_accepted": 0}], "imaginary_modes_counted_as_real_per_cm": ["37i"]}], "barrier": {"at_25_C_kJ_per_mol": {"ωB97M-V": 37.9, "PBE0-D3(BJ)": 34.2, "r²SCAN-D4": 32.3, "LC-ωPBE-D3(BJ)": 37.6, "ωB97M-V in C-PCM": 39.3}, "range_over_the_methods_kJ_per_mol": 7.0, "that_range_as_percent_of_ωB97M-V's_barrier": 18, "by_ωB97M-V_it_runs": "from the separate reactants to saddle 1", "its_parts_by_ωB97M-V_kJ_per_mol": {"energy_in_a_vacuum": -64.1, "the_continuum": 35.4, "zero_point_energy": 11.1, "thermal_enthalpy": -2.1, "minus_T_times_entropy": 57.6}, "the_same_rise_by_the_structures'_B3LYP-D4_kJ_per_mol": 30.4}, "rates": [{"celsius": 25, "barrier_by_ωB97M-V_kJ_per_mol": 37.9, "log10_of_the_rate_per_second_with_1_mol_per_L_of_etchant": {"ωB97M-V": 6.2, "PBE0-D3(BJ)": 6.8, "r²SCAN-D4": 7.1, "LC-ωPBE-D3(BJ)": 6.2, "ωB97M-V in C-PCM": 5.9}, "log10_of_the_dilute_rate_constant_from_the_separate_reactants_by_ωB97M-V_L_per_mol_s": 6.2}, {"celsius": 80, "barrier_by_ωB97M-V_kJ_per_mol": 49.0, "log10_of_the_rate_per_second_with_1_mol_per_L_of_etchant": {"ωB97M-V": 5.6, "PBE0-D3(BJ)": 6.2, "r²SCAN-D4": 6.4, "LC-ωPBE-D3(BJ)": 5.7, "ωB97M-V in C-PCM": 5.4}}, {"celsius": 160, "barrier_by_ωB97M-V_kJ_per_mol": 65.3, "log10_of_the_rate_per_second_with_1_mol_per_L_of_etchant": {"ωB97M-V": 5.1, "PBE0-D3(BJ)": 5.5, "r²SCAN-D4": 5.8, "LC-ωPBE-D3(BJ)": 5.1, "ωB97M-V in C-PCM": 4.9}}], "another_path": {"mechanism": "associative: the centre takes a new group, and the bond breaks afterwards", "points": ["the reactants' complex", {"point": "saddle 9", "what": "Between the two ends of its descents, Si2–O14 forms.", "unstable_mode_per_cm": "62i", "that_mode_mostly_changes": ["Si2–O14"], "free_energy_at_25_C_kJ_per_mol": {"ωB97M-V": 49.9, "PBE0-D3(BJ)": 42.0, "r²SCAN-D4": 40.4, "LC-ωPBE-D3(BJ)": 45.6, "ωB97M-V in C-PCM": 61.3}, "energy_without_thermal_terms_by_ωB97M-V_kJ_per_mol": -16.8, "centre": "Si2", "centre's_charge": 1.88, "centre's_neighbours": [{"atoms": "Si2–N5", "group": "NH(Si), which leaves", "length_ang": 1.691, "bond_order": 0.84, "charge": -1.2, "hydrogen_bonds_accepted": 0}, {"atoms": "Si2–N1", "group": "NH₃", "length_ang": 1.806, "bond_order": 0.6, "charge": -0.82, "hydrogen_bonds_accepted": 0, "angle_from_the_leaving_atom": 110}, {"atoms": "Si2–N3", "group": "NH₂", "length_ang": 1.701, "bond_order": 0.85, "charge": -1.01, "hydrogen_bonds_accepted": 1, "angle_from_the_leaving_atom": 119}, {"atoms": "Si2–F4", "group": "F", "length_ang": 1.626, "bond_order": 0.61, "charge": -0.59, "hydrogen_bonds_accepted": 0, "angle_from_the_leaving_atom": 109}, {"atoms": "Si2–O14", "group": "OH₂", "length_ang": 2.803, "bond_order": 0.07, "charge": -0.82, "hydrogen_bonds_accepted": 0, "angle_from_the_leaving_atom": 81}]}, "intermediate 2", "saddle 3", "intermediate 3", "saddle 4", "intermediate 4", "saddle 5", "intermediate 5", "saddle 6", "intermediate 6", "saddle 7", "intermediate 7", "saddle 8", "the products' complex"], "barrier_at_25_C_kJ_per_mol": {"ωB97M-V": 49.9, "PBE0-D3(BJ)": 42.0, "r²SCAN-D4": 40.4, "LC-ωPBE-D3(BJ)": 45.6, "ωB97M-V in C-PCM": 61.3}}, "other_minima": [{"point": "intermediate 8", "what": "an adduct", "molecules": "Si₂H₁₁N₃OF⁺ + HPO₄²⁻ + 3 H₂O", "free_energy_at_25_C_kJ_per_mol": {"ωB97M-V": 0.4, "PBE0-D3(BJ)": -7.8, "r²SCAN-D4": -10.4, "LC-ωPBE-D3(BJ)": -9.4, "ωB97M-V in C-PCM": 10.6}, "energy_without_thermal_terms_by_ωB97M-V_kJ_per_mol": -73.9, "centre": "Si2", "centre's_charge": 1.83, "centre's_neighbours": [{"atoms": "Si2–N5", "group": "NH₂(Si), which leaves", "length_ang": 1.84, "bond_order": 0.56, "charge": -1.0, "hydrogen_bonds_accepted": 0}, {"atoms": "Si2–N1", "group": "NH₂", "length_ang": 1.731, "bond_order": 0.8, "charge": -1.01, "hydrogen_bonds_accepted": 1, "angle_from_the_leaving_atom": 119}, {"atoms": "Si2–N3", "group": "NH₃", "length_ang": 1.939, "bond_order": 0.46, "charge": -0.79, "hydrogen_bonds_accepted": 0, "angle_from_the_leaving_atom": 88}, {"atoms": "Si2–F4", "group": "F", "length_ang": 1.712, "bond_order": 0.49, "charge": -0.63, "hydrogen_bonds_accepted": 0, "angle_from_the_leaving_atom": 89}, {"atoms": "Si2–O14", "group": "OH", "length_ang": 1.665, "bond_order": 0.74, "charge": -0.91, "hydrogen_bonds_accepted": 0, "angle_from_the_leaving_atom": 114}]}], "ways_into_side_wells": [{"from": "intermediate 4", "to": "an adduct", "point": "saddle 10", "what": "Between the two ends of its descents, Si2–O10 forms.", "unstable_mode_per_cm": "80i", "that_mode_mostly_changes": ["Si2–O10"], "free_energy_at_25_C_kJ_per_mol": {"ωB97M-V": 9.4, "PBE0-D3(BJ)": 12.1, "r²SCAN-D4": 5.1, "LC-ωPBE-D3(BJ)": 4.4, "ωB97M-V in C-PCM": 19.4}, "energy_without_thermal_terms_by_ωB97M-V_kJ_per_mol": -72.4, "centre": "Si2", "centre's_charge": 1.83, "centre's_neighbours": [{"atoms": "Si2–N5", "group": "NH(Si), which leaves", "length_ang": 1.749, "bond_order": 0.72, "charge": -1.19, "hydrogen_bonds_accepted": 0}, {"atoms": "Si2–N1", "group": "NH₃", "length_ang": 1.956, "bond_order": 0.45, "charge": -0.76, "hydrogen_bonds_accepted": 0, "angle_from_the_leaving_atom": 90}, {"atoms": "Si2–N3", "group": "NH₃", "length_ang": 1.937, "bond_order": 0.47, "charge": -0.76, "hydrogen_bonds_accepted": 0, "angle_from_the_leaving_atom": 92}, {"atoms": "Si2–F4", "group": "F", "length_ang": 1.658, "bond_order": 0.55, "charge": -0.62, "hydrogen_bonds_accepted": 0, "angle_from_the_leaving_atom": 102}, {"atoms": "Si2–O10", "group": "O(P)", "length_ang": 2.563, "bond_order": 0.12, "charge": -1.02, "hydrogen_bonds_accepted": 1, "angle_from_the_leaving_atom": 74}, {"atoms": "Si2–O13", "group": "OH", "length_ang": 1.669, "bond_order": 0.74, "charge": -0.93, "hydrogen_bonds_accepted": 0, "angle_from_the_leaving_atom": 153}]}, {"from": "an adduct", "to": "an adduct", "point": "saddle 11", "what": "Between the two ends of its descents, H19 moves from O12 to N5.", "unstable_mode_per_cm": "819i", "that_mode_mostly_changes": ["N5–H19", "O12–H19"], "free_energy_at_25_C_kJ_per_mol": {"ωB97M-V": -45.4, "PBE0-D3(BJ)": -48.9, "r²SCAN-D4": -57.3, "LC-ωPBE-D3(BJ)": -58.8, "ωB97M-V in C-PCM": -34.0}, "energy_without_thermal_terms_by_ωB97M-V_kJ_per_mol": -117.7, "centre": "Si2", "centre's_charge": 1.79, "centre's_neighbours": [{"atoms": "Si2–N5", "group": "NH(Si), which leaves", "length_ang": 1.873, "bond_order": 0.56, "charge": -1.08, "hydrogen_bonds_accepted": 1}, {"atoms": "Si2–N1", "group": "NH₃", "length_ang": 1.969, "bond_order": 0.45, "charge": -0.76, "hydrogen_bonds_accepted": 0, "angle_from_the_leaving_atom": 173}, {"atoms": "Si2–N3", "group": "NH₃", "length_ang": 1.99, "bond_order": 0.44, "charge": -0.75, "hydrogen_bonds_accepted": 0, "angle_from_the_leaving_atom": 89}, {"atoms": "Si2–F4", "group": "F", "length_ang": 1.714, "bond_order": 0.49, "charge": -0.65, "hydrogen_bonds_accepted": 0, "angle_from_the_leaving_atom": 93}, {"atoms": "Si2–O10", "group": "O(P)", "length_ang": 1.753, "bond_order": 0.54, "charge": -1.02, "hydrogen_bonds_accepted": 0, "angle_from_the_leaving_atom": 92}, {"atoms": "Si2–O13", "group": "OH", "length_ang": 1.726, "bond_order": 0.61, "charge": -0.93, "hydrogen_bonds_accepted": 0, "angle_from_the_leaving_atom": 95}], "other_changing_bonds": [{"atoms": "N5–H19", "length_ang": 1.38, "bond_order": 0.35}, {"atoms": "O12–H19", "length_ang": 1.154, "bond_order": 0.49}]}, {"from": "intermediate 3", "to": "intermediate 8", "point": "saddle 12", "what": "Between the two ends of its descents, H20 moves from O8 to N5.", "unstable_mode_per_cm": "789i", "that_mode_mostly_changes": ["O8–H20", "N5–H20"], "free_energy_at_25_C_kJ_per_mol": {"ωB97M-V": -4.6, "PBE0-D3(BJ)": -15.5, "r²SCAN-D4": -19.7, "LC-ωPBE-D3(BJ)": -15.5, "ωB97M-V in C-PCM": 1.2}, "energy_without_thermal_terms_by_ωB97M-V_kJ_per_mol": -71.2, "note": "By ωB97M-V, with the thermal terms, it lies under a neighbouring minimum, and so is no barrier from that side.", "centre": "Si2", "centre's_charge": 1.82, "centre's_neighbours": [{"atoms": "Si2–N5", "group": "NH₂(Si), which leaves", "length_ang": 1.812, "bond_order": 0.6, "charge": -1.06, "hydrogen_bonds_accepted": 0}, {"atoms": "Si2–N1", "group": "NH₂", "length_ang": 1.74, "bond_order": 0.78, "charge": -1.01, "hydrogen_bonds_accepted": 1, "angle_from_the_leaving_atom": 119}, {"atoms": "Si2–N3", "group": "NH₃", "length_ang": 1.948, "bond_order": 0.46, "charge": -0.78, "hydrogen_bonds_accepted": 0, "angle_from_the_leaving_atom": 89}, {"atoms": "Si2–F4", "group": "F", "length_ang": 1.717, "bond_order": 0.49, "charge": -0.63, "hydrogen_bonds_accepted": 0, "angle_from_the_leaving_atom": 90}, {"atoms": "Si2–O14", "group": "OH", "length_ang": 1.669, "bond_order": 0.73, "charge": -0.91, "hydrogen_bonds_accepted": 0, "angle_from_the_leaving_atom": 116}], "other_changing_bonds": [{"atoms": "N5–H20", "length_ang": 1.23, "bond_order": 0.48}, {"atoms": "O8–H20", "length_ang": 1.282, "bond_order": 0.36}]}], "net_reaction": {"about": "That bond's reaction with the neutral reagent, between separate molecules in the continuum with no explicit water, each at 1 mol/L but for water, which is pure. Against eight measured equilibria, ωB97M-V's net reactions are 28 kJ/mol (109%) too favourable for the four in which HF replaces a borate's OH, and 6 (47%) off on average for the rest.", "smiles": "N[Si](N)(F)N[SiH3] + O >> N[SiH3] + N[Si](N)(O)F", "free_energy_at_25_C_kJ_per_mol": {"ωB97M-V": -39.7, "PBE0-D3(BJ)": -36.4, "r²SCAN-D4": -41.8, "LC-ωPBE-D3(BJ)": -35.8, "CCSD(T)": -38.2, "ωB97M-V in C-PCM": -43.9}, "energy_without_thermal_terms_by_ωB97M-V_kJ_per_mol": -24.5}, "other_saddles_or_held_points": {"about": "These are the structures' own B3LYP-D4 energies, with no thermal terms, above the reactants' complex. None is on the paths above.", "list": [{"between": ["intermediate 8", "an adduct"], "is_a_saddle": true, "energy_kJ_per_mol": -8.1, "changing_bonds_ang": ["O–H 1.17", "O–H 1.25"]}, {"between": ["the products' complex", "intermediate 8"], "is_a_saddle": true, "energy_kJ_per_mol": -2.4, "changing_bonds_ang": ["Si–N 2.38", "O–H 1.07", "O–H 1.40"]}]}, "starts_in_the_search": 9429, "series": ["Si–NHSiH₃, with NH₂ or F on the centre, in which what changes is the number of F groups on the centre", "Si(NH₂)₂F–NHSiH₃ with each etchant"], "structures_ang": {"the separate cluster": ["N 1.978 -0.869 -0.623", "Si 0.960 0.347 0.002", "N 0.680 -0.005 1.632", "F 1.819 1.703 -0.305", "N -0.572 0.676 -0.695", "Si -2.114 -0.007 -0.296", "H 1.685 -1.843 -0.571", "H 2.507 -0.700 -1.476", "H 1.382 -0.459 2.212", "H -0.009 0.494 2.191", "H -0.570 1.290 -1.511", "H -3.070 0.368 -1.366", "H -2.635 0.493 1.004", "H -2.042 -1.488 -0.196"], "the reactants' complex": ["N 0.489 1.768 1.659", "Si 1.494 1.750 0.254", "N 2.880 0.827 0.641", "F 1.854 3.295 -0.108", "N 0.703 1.138 -1.117", "Si 0.382 1.747 -2.702", "O 0.294 -1.607 3.478", "O -3.110 -1.339 -0.094", "P -1.831 -1.076 0.645", "O -1.842 0.453 1.107", "O -1.889 -1.929 1.995", "O -0.535 -1.364 -0.085", "O -3.226 -0.557 -2.693", "O -0.689 -1.851 -2.803", "O 1.786 -1.792 1.245", "H 0.895 1.394 2.519", "H 0.031 2.654 1.877", "H 3.430 1.085 1.461", "H 3.505 0.572 -0.125", "H 0.266 0.224 -0.919", "H 1.050 0.942 -3.758", "H -1.076 1.731 -2.989", "H 0.880 3.140 -2.789", "H 0.959 -1.691 2.741", "H 0.472 -2.349 4.074", "H -0.944 0.862 1.329", "H -1.083 -1.825 2.587", "H -2.997 0.385 -2.718", "H -3.215 -0.796 -1.729", "H -1.556 -1.420 -2.955", "H -0.567 -1.732 -1.833", "H 0.951 -1.708 0.717", "H 2.241 -0.931 1.088"], "saddle 1": ["N 0.074 -1.325 0.778", "Si -1.584 -1.332 0.255", "N -1.857 -0.986 -1.420", "F -1.855 -2.951 0.276", "N -2.734 -0.677 1.337", "Si -3.669 0.780 1.304", "O 4.159 -0.480 0.400", "O 1.162 1.039 -1.817", "P 1.588 -0.307 -2.370", "O 0.323 -1.015 -3.047", "O 1.967 -1.268 -1.134", "O 2.724 -0.340 -3.338", "O 2.666 1.910 0.318", "O -0.933 1.238 -0.062", "O 0.697 1.616 2.163", "H 0.350 -0.514 1.335", "H 0.326 -2.166 1.301", "H -2.163 -0.034 -1.623", "H -2.517 -1.633 -1.857", "H -2.814 -1.202 2.212", "H -4.008 1.132 -0.094", "H -4.922 0.531 2.063", "H -2.997 1.944 1.938", "H 4.963 -0.468 -0.141", "H 3.462 -0.845 -0.191", "H -0.494 -1.031 -2.443", "H 1.238 -1.300 -0.415", "H 2.134 1.653 -0.477", "H 3.293 1.160 0.420", "H -0.200 1.194 -0.723", "H -0.482 1.495 0.771", "H 0.630 2.410 2.714", "H 1.476 1.771 1.566"], "intermediate 1": ["N 0.015 -1.186 0.547", "Si -1.517 -0.562 -0.075", "N -1.660 -0.421 -1.825", "F -2.219 -2.124 -0.078", "N -2.712 0.066 1.005", "Si -3.983 -0.821 1.763", "O 3.973 -0.630 0.783", "O 1.400 1.174 -1.679", "P 1.848 -0.135 -2.319", "O 0.636 -0.702 -3.188", "O 2.050 -1.216 -1.149", "O 3.083 -0.106 -3.155", "O 2.752 1.890 0.619", "O -0.702 1.193 -0.142", "O 0.478 2.003 2.067", "H 0.470 -0.588 1.238", "H -0.065 -2.120 0.951", "H -1.900 0.511 -2.163", "H -2.320 -1.083 -2.233", "H -2.681 1.060 1.220", "H -3.489 -1.942 2.606", "H -4.713 0.127 2.645", "H -4.964 -1.394 0.804", "H 3.382 -0.912 0.048", "H 4.866 -0.650 0.408", "H -0.259 -0.642 -2.685", "H 1.236 -1.251 -0.501", "H 2.303 1.695 -0.240", "H 3.264 1.069 0.793", "H 0.095 1.227 -0.769", "H -0.356 1.545 0.735", "H 0.314 2.920 2.334", "H 1.376 2.006 1.635"], "saddle 2": ["N 0.047 -1.179 0.509", "Si -1.512 -0.539 -0.110", "N -1.658 -0.416 -1.851", "F -2.199 -2.107 -0.098", "N -2.666 0.066 1.020", "Si -3.909 -0.836 1.810", "O 3.861 -0.663 0.820", "O 1.392 1.193 -1.697", "P 1.861 -0.139 -2.289", "O 0.679 -0.688 -3.229", "O 1.978 -1.194 -1.117", "O 3.120 -0.103 -3.095", "O 2.744 1.902 0.605", "O -0.692 1.191 -0.176", "O 0.462 2.011 2.034", "H 0.442 -0.605 1.258", "H -0.045 -2.127 0.879", "H -1.868 0.515 -2.211", "H -2.316 -1.078 -2.262", "H -2.634 1.058 1.246", "H -3.380 -1.963 2.623", "H -4.612 0.101 2.725", "H -4.917 -1.401 0.875", "H 3.264 -0.922 0.077", "H 4.757 -0.729 0.457", "H -0.215 -0.650 -2.749", "H 1.077 -1.205 -0.397", "H 2.297 1.713 -0.257", "H 3.228 1.065 0.791", "H 0.111 1.232 -0.807", "H -0.352 1.551 0.702", "H 0.289 2.925 2.303", "H 1.364 2.022 1.609"], "intermediate 2": ["N -0.004 -1.321 0.525", "Si -1.553 -0.526 -0.148", "N -1.655 -0.445 -1.877", "F -2.294 -2.067 -0.115", "N -2.619 0.085 1.051", "Si -3.872 -0.782 1.873", "O 3.724 -0.580 0.862", "O 1.356 1.217 -1.706", "P 1.930 -0.093 -2.304", "O 0.769 -0.676 -3.283", "O 2.117 -1.137 -1.191", "O 3.142 0.125 -3.169", "O 2.750 2.006 0.547", "O -0.619 1.071 -0.186", "O 0.492 1.953 2.008", "H 0.317 -0.849 1.379", "H -0.149 -2.306 0.768", "H -1.760 0.482 -2.290", "H -2.311 -1.089 -2.315", "H -2.532 1.069 1.302", "H -3.357 -1.944 2.641", "H -4.494 0.169 2.831", "H -4.936 -1.280 0.964", "H 3.173 -0.826 0.065", "H 4.644 -0.708 0.585", "H -0.109 -0.707 -2.809", "H 0.816 -1.277 -0.149", "H 2.290 1.804 -0.306", "H 3.205 1.157 0.755", "H 0.203 1.139 -0.854", "H -0.290 1.442 0.693", "H 0.244 2.848 2.286", "H 1.383 2.044 1.568"], "saddle 3": ["N 0.048 -1.638 0.609", "Si -1.292 -0.460 0.033", "N -1.261 -0.129 -1.671", "F -2.290 -1.842 -0.214", "N -2.343 0.110 1.271", "Si -3.787 -0.647 1.847", "O 3.233 -0.340 1.726", "O 1.688 1.219 -1.276", "P 2.313 -0.099 -1.841", "O 1.205 -0.682 -2.872", "O 2.446 -1.115 -0.705", "O 3.559 0.152 -2.639", "O 0.173 2.721 -2.999", "O -0.126 0.906 0.302", "O 1.047 0.939 2.673", "H 0.255 -1.498 1.605", "H -0.219 -2.620 0.500", "H -1.138 0.841 -1.963", "H -1.995 -0.566 -2.225", "H -2.113 1.005 1.699", "H -3.546 -1.992 2.430", "H -4.333 0.226 2.920", "H -4.835 -0.793 0.803", "H 2.983 -0.597 0.793", "H 4.019 0.219 1.633", "H 0.283 -0.607 -2.486", "H 0.961 -1.491 0.103", "H 0.117 2.206 -3.817", "H 0.755 2.180 -2.410", "H 0.743 1.060 -0.436", "H 0.259 0.992 1.222", "H 1.287 1.818 3.003", "H 1.902 0.520 2.383"], "intermediate 3": ["N -1.047 1.890 1.111", "Si 0.071 1.891 -0.249", "N 1.453 1.191 0.941", "F -1.154 2.496 -1.304", "N 0.233 0.470 -1.273", "Si -0.257 0.456 -2.948", "O -4.296 -3.303 1.980", "O -1.218 -1.681 -0.197", "P -1.006 -1.724 1.397", "O -1.897 -0.525 1.956", "O 0.452 -1.451 1.691", "O -1.594 -3.009 1.897", "O 2.304 -2.112 -0.170", "O 1.074 3.209 -0.512", "O 3.749 0.163 -0.699", "H -0.657 2.177 2.010", "H -1.900 2.426 0.953", "H 2.339 1.018 0.441", "H 1.665 1.828 1.714", "H -0.751 -0.899 -0.609", "H 0.363 -0.752 -3.554", "H -1.728 0.339 -3.087", "H 0.201 1.639 -3.719", "H -4.650 -2.421 2.164", "H 0.707 3.864 -1.123", "H 1.073 -0.090 -1.118", "H 1.163 0.285 1.350", "H -3.314 -3.172 1.948", "H 1.819 -2.463 -0.931", "H 3.535 0.443 -1.601", "H 1.603 -1.892 0.501", "H 3.257 -0.686 -0.575", "H -1.592 0.393 1.618"], "saddle 4": ["N -1.065 1.846 1.129", "Si 0.089 1.876 -0.254", "N 1.445 1.166 0.940", "F -1.141 2.502 -1.280", "N 0.235 0.473 -1.282", "Si -0.298 0.438 -2.944", "O -4.236 -3.331 1.893", "O -1.194 -1.764 -0.147", "P -0.987 -1.667 1.461", "O -1.810 -0.420 1.911", "O 0.498 -1.441 1.711", "O -1.569 -2.935 2.028", "O 2.273 -2.128 -0.187", "O 1.054 3.227 -0.431", "O 3.730 0.143 -0.690", "H -0.677 2.250 1.987", "H -1.925 2.361 0.927", "H 2.334 0.997 0.440", "H 1.658 1.796 1.719", "H -0.776 -0.988 -0.596", "H 0.306 -0.777 -3.547", "H -1.772 0.325 -3.043", "H 0.142 1.614 -3.735", "H -4.640 -2.453 1.946", "H 0.687 3.905 -1.016", "H 1.055 -0.114 -1.123", "H 1.158 0.251 1.342", "H -3.258 -3.159 1.940", "H 1.766 -2.465 -0.940", "H 3.535 0.427 -1.596", "H 1.589 -1.905 0.504", "H 3.235 -0.707 -0.580", "H -1.442 0.654 1.511"], "intermediate 4": ["N 1.529 0.295 0.347", "Si 1.118 0.091 -1.542", "N -0.214 1.349 -1.306", "F 0.711 0.018 -3.207", "N 0.712 -1.556 -1.319", "Si -0.055 -2.598 -2.468", "O 0.535 -3.071 1.357", "O -2.324 0.118 -0.082", "P -2.010 -0.578 1.233", "O -0.774 0.004 1.931", "O -1.950 -2.097 1.155", "O -3.307 -0.191 2.169", "O 2.624 0.732 -1.851", "O 0.813 3.378 0.451", "O -0.675 2.561 2.560", "H 1.887 1.230 0.563", "H 0.701 0.136 0.967", "H 0.087 2.161 -0.727", "H -0.552 1.716 -2.200", "H -0.395 -2.708 1.318", "H -1.349 -2.065 -2.967", "H 0.793 -2.893 -3.651", "H -0.327 -3.882 -1.770", "H 0.801 -1.971 -0.387", "H 0.956 -2.587 2.082", "H -1.051 0.909 -0.819", "H 2.257 -0.366 0.636", "H 2.831 0.833 -2.791", "H -3.271 -0.618 3.040", "H 0.594 4.297 0.237", "H 0.284 3.163 1.264", "H -0.244 2.612 3.426", "H -0.736 1.580 2.350"], "saddle 5": ["N -1.414 -2.392 1.789", "Si -0.924 -1.433 0.181", "N -0.906 -0.043 -1.138", "F -2.500 -1.736 -0.310", "N -0.087 -2.692 -0.664", "Si 1.588 -3.066 -0.549", "O -2.327 0.328 1.476", "O 1.167 1.753 0.594", "P 0.161 2.912 0.651", "O -1.248 2.442 0.280", "O 0.617 4.151 -0.090", "O 0.102 3.400 2.218", "O 0.284 -0.708 1.070", "O 2.010 3.677 -2.398", "O 1.893 0.883 -1.819", "H -0.585 -2.697 2.306", "H -1.985 -3.222 1.600", "H 0.031 0.062 -1.553", "H -1.559 -0.235 -1.901", "H -0.643 -3.302 -1.262", "H 2.470 -1.949 -0.983", "H 1.856 -4.232 -1.431", "H 2.010 -3.428 0.832", "H -3.248 0.301 1.178", "H 1.694 1.202 -0.894", "H -1.140 0.893 -0.749", "H -1.952 -1.786 2.416", "H 2.598 0.227 -1.719", "H 1.508 3.884 -1.569", "H 0.596 0.217 0.868", "H -0.200 2.695 2.814", "H -1.966 1.189 1.121", "H 2.099 2.703 -2.362"], "intermediate 5": ["N -1.671 -1.759 1.187", "Si -0.909 -0.996 -0.436", "N -0.309 -0.015 -2.013", "F -2.406 -1.255 -1.210", "N -0.250 -2.547 -0.992", "Si 1.284 -3.195 -0.603", "O -1.734 0.633 0.127", "O -0.524 2.587 1.053", "P 0.407 2.396 2.287", "O -0.018 3.225 3.475", "O 1.870 2.562 1.884", "O 0.191 0.844 2.735", "O 0.472 -0.559 0.484", "O 0.367 2.830 -1.449", "O 2.414 1.212 -0.359", "H -0.951 -2.226 1.745", "H -2.378 -2.465 0.966", "H -0.964 -0.153 -2.787", "H -0.197 1.004 -1.889", "H -0.845 -3.118 -1.589", "H 2.427 -2.340 -1.032", "H 1.426 -4.502 -1.305", "H 1.486 -3.457 0.851", "H -2.502 0.936 -0.380", "H 1.902 1.769 -0.979", "H 0.594 -0.373 -2.337", "H -2.117 -1.065 1.793", "H 2.293 1.704 0.503", "H 0.060 2.870 -0.500", "H 1.164 0.015 0.078", "H 0.306 0.234 1.953", "H -1.208 1.467 0.528", "H 0.322 3.734 -1.791"], "saddle 6": ["N 2.141 0.810 -0.802", "Si 0.605 -0.449 -0.801", "N 0.751 -0.320 -2.780", "F 1.793 -1.688 -0.909", "N -0.688 -1.669 -0.857", "Si -0.511 -3.369 -0.858", "O 0.783 -0.432 1.009", "O 1.363 1.692 1.994", "P 0.405 2.923 1.904", "O 0.257 3.235 0.316", "O 1.028 4.152 2.512", "O -0.979 2.563 2.436", "O -0.441 0.939 -0.847", "O -2.435 0.839 1.122", "O -1.384 -1.288 2.447", "H 3.021 0.332 -1.010", "H 2.042 1.570 -1.481", "H 0.633 0.632 -3.138", "H 1.635 -0.681 -3.152", "H -1.646 -1.327 -0.846", "H -1.872 -3.977 -0.844", "H 0.220 -3.909 0.325", "H 0.193 -3.908 -2.057", "H 0.026 -0.852 1.490", "H -1.931 -0.597 1.997", "H 0.005 -0.884 -3.196", "H 2.255 1.268 0.112", "H 1.011 0.592 1.526", "H -1.239 0.837 -0.286", "H -0.011 2.417 -0.196", "H -3.354 1.142 1.080", "H -1.754 -2.133 2.152", "H -1.924 1.542 1.637"], "intermediate 6": ["N -1.559 -0.990 0.635", "Si -0.685 -0.700 -1.112", "N 0.096 -0.345 -2.896", "F -2.221 -0.912 -1.868", "N -0.339 -2.452 -1.261", "Si 1.101 -3.237 -0.791", "O -1.051 1.041 -0.983", "O -0.773 2.281 1.260", "P 0.664 2.178 1.954", "O 0.527 2.706 3.355", "O 1.706 2.833 1.078", "O 0.956 0.605 2.060", "O 0.845 -0.428 -0.322", "O -1.509 1.721 4.849", "O 2.421 1.660 -1.216", "H -0.922 -1.429 1.305", "H -2.356 -1.623 0.533", "H -0.486 -0.757 -3.630", "H 0.185 0.653 -3.109", "H -1.068 -3.038 -1.663", "H 2.328 -2.755 -1.491", "H 0.965 -4.685 -1.129", "H 1.406 -3.173 0.668", "H -1.910 1.266 -1.365", "H 1.992 2.140 -1.939", "H 1.026 -0.761 -2.994", "H -1.907 -0.133 1.075", "H 2.165 2.154 -0.388", "H -0.773 2.083 4.288", "H 1.410 0.262 -0.738", "H 0.933 0.142 1.157", "H -0.857 1.817 0.354", "H -2.309 1.876 4.327"], "saddle 7": ["N -2.058 -1.295 1.951", "Si -0.618 -0.852 0.645", "N 0.405 -0.151 2.199", "F 0.055 -2.383 1.076", "N 0.867 -0.472 -0.432", "Si 2.038 -1.731 -0.783", "O -1.378 0.673 0.408", "O 2.192 1.588 0.163", "P 1.397 2.923 0.400", "O 0.815 3.354 -1.048", "O 0.220 2.644 1.327", "O 2.328 4.027 0.814", "O -1.567 -1.568 -0.632", "O -1.192 -0.716 -3.193", "O -1.216 1.843 -2.002", "H -2.928 -1.462 1.440", "H -1.867 -2.140 2.497", "H 0.487 0.879 2.147", "H 1.356 -0.526 2.213", "H 0.502 -0.114 -1.321", "H 2.806 -2.049 0.443", "H 1.440 -2.969 -1.338", "H 2.983 -1.196 -1.799", "H -0.877 1.442 0.777", "H 0.111 2.753 -1.424", "H 0.005 -0.373 3.115", "H -2.256 -0.540 2.615", "H 1.564 0.634 -0.073", "H -1.451 -2.526 -0.684", "H -0.353 -1.105 -3.480", "H -1.332 -1.063 -2.272", "H -1.091 1.085 -2.613", "H -1.386 1.387 -1.135"], "intermediate 7": ["N -2.391 -1.409 1.880", "Si -0.624 -1.187 1.053", "N -0.619 0.612 1.779", "F 0.037 -1.727 2.530", "N 1.193 -0.860 0.415", "Si 1.748 -1.847 -0.983", "O -0.663 -2.768 0.380", "O 0.076 1.178 -2.043", "P 0.601 2.479 -1.195", "O -0.615 3.356 -0.911", "O 1.215 1.908 0.093", "O 1.624 3.127 -2.116", "O -1.319 -0.501 -0.384", "O -2.836 1.895 -0.316", "O 3.912 1.781 -2.474", "H -3.123 -0.880 1.395", "H -2.675 -2.393 1.849", "H -1.536 1.067 1.740", "H 0.027 1.235 1.242", "H 1.312 0.161 0.194", "H 2.112 -3.189 -0.492", "H 0.712 -1.886 -2.027", "H 2.959 -1.171 -1.510", "H -0.354 -3.463 0.976", "H 3.050 2.265 -2.330", "H -0.317 0.629 2.757", "H -2.423 -1.130 2.866", "H 1.831 -1.024 1.203", "H -1.654 -1.175 -0.993", "H -2.452 0.996 -0.365", "H -0.475 0.577 -1.483", "H 3.724 0.869 -2.207", "H -2.057 2.475 -0.523"], "saddle 8": ["N -0.713 -1.049 0.551", "Si -0.294 -0.052 -1.020", "N -0.223 1.485 0.126", "F -0.378 1.036 -2.296", "N -2.946 0.654 -0.767", "Si -3.429 1.673 -2.103", "O -1.077 -1.264 -1.893", "O 2.503 -1.290 1.114", "P 2.406 -0.215 2.208", "O 0.961 0.248 2.401", "O 2.882 -0.923 3.610", "O 3.398 0.916 2.021", "O 1.337 -0.347 -1.072", "O 3.141 1.827 -0.584", "O 0.966 -3.473 0.880", "H -0.410 -2.030 0.451", "H -1.713 -1.061 0.764", "H 0.266 1.251 1.017", "H 2.312 -1.666 3.864", "H -3.297 -0.304 -0.833", "H -4.887 1.980 -2.109", "H -2.697 2.957 -2.001", "H -3.102 0.971 -3.364", "H -1.223 -1.049 -2.824", "H 0.305 2.236 -0.327", "H -1.137 1.872 0.371", "H -0.207 -0.683 1.387", "H -3.217 1.011 0.154", "H 1.778 -0.768 -0.278", "H 3.277 1.558 0.358", "H 2.525 1.143 -0.916", "H 1.583 -2.700 1.004", "H 1.311 -3.944 0.107"], "the products' complex": ["N -0.704 -0.538 -2.716", "Si 1.148 -1.073 -2.512", "N 2.983 -1.716 -2.511", "F 1.013 -1.783 -3.992", "N 0.193 -0.746 2.762", "Si -0.875 -0.421 4.089", "O 0.858 -2.001 -1.192", "O 0.499 1.543 0.775", "P -0.590 2.121 -0.322", "O 0.192 2.393 -1.607", "O -1.566 0.956 -0.464", "O -1.204 3.376 0.274", "O 1.704 0.462 -2.445", "O -2.610 3.146 2.548", "O -1.209 -1.548 0.437", "H -0.835 0.036 -3.555", "H -1.071 0.019 -1.912", "H 3.472 -1.453 -1.649", "H 3.530 -1.334 -3.288", "H 1.016 -1.318 2.957", "H -2.075 0.259 3.541", "H -1.263 -1.714 4.702", "H -0.310 0.447 5.160", "H 0.044 -1.865 -0.628", "H -1.401 -0.612 0.160", "H 3.040 -2.737 -2.582", "H -1.322 -1.348 -2.824", "H 0.469 0.063 2.193", "H 1.199 2.186 0.969", "H 1.091 1.217 -2.158", "H -2.589 2.207 2.787", "H -0.739 -1.426 1.301", "H -2.087 3.201 1.701"], "saddle 9": ["N 0.114 -0.948 0.519", "Si -1.587 -1.264 0.000", "N -1.878 -1.072 -1.664", "F -1.572 -2.879 0.191", "N -2.666 -0.581 1.107", "Si -2.670 -0.610 2.848", "O 3.837 -0.151 0.229", "O 1.072 1.437 -2.109", "P 1.574 0.085 -2.638", "O 0.323 -0.606 -3.428", "O 1.894 -0.868 -1.466", "O 2.680 0.193 -3.658", "O 2.404 2.264 0.107", "O -1.180 1.436 -0.630", "O 0.371 1.617 1.752", "H 0.223 -0.045 1.033", "H 0.454 -1.688 1.145", "H -2.286 -0.186 -1.960", "H -2.352 -1.853 -2.122", "H -3.400 -0.011 0.679", "H -1.473 -1.381 3.261", "H -2.600 0.763 3.405", "H -3.891 -1.265 3.377", "H 3.139 -0.470 -0.411", "H 3.661 -0.632 1.051", "H -0.426 -0.817 -2.814", "H 0.815 -0.915 -0.305", "H 3.012 1.504 0.248", "H 1.924 2.012 -0.728", "H -0.357 1.460 -1.191", "H -0.890 1.772 0.236", "H 1.173 1.928 1.248", "H 0.557 1.770 2.689"], "intermediate 8": ["N -1.268 2.367 0.953", "Si -0.080 2.233 -0.297", "N 1.151 1.445 0.976", "F -1.175 2.853 -1.459", "N 0.016 0.673 -1.267", "Si -0.451 0.687 -3.006", "O -0.258 -4.470 1.153", "O -1.439 -1.199 -0.148", "P -1.481 -1.224 1.385", "O -2.546 -0.074 1.837", "O -0.131 -0.816 1.990", "O -2.024 -2.528 1.940", "O 1.782 -2.455 1.089", "O 1.109 3.335 -0.680", "O 2.500 -0.722 -0.896", "H -0.964 2.490 1.918", "H -2.064 2.974 0.764", "H 2.040 1.163 0.552", "H 1.387 2.098 1.730", "H -0.619 -0.081 -0.781", "H 0.039 -0.601 -3.547", "H -1.919 0.753 -3.113", "H 0.220 1.806 -3.694", "H -0.940 -3.805 1.439", "H 0.864 3.974 -1.365", "H 0.958 0.228 -1.182", "H 0.730 0.591 1.417", "H -0.581 -4.805 0.303", "H 1.232 -3.257 0.965", "H 2.755 -1.184 -1.707", "H 1.123 -1.813 1.474", "H 2.257 -1.437 -0.251", "H -2.221 0.805 1.510"], "saddle 10": ["N -1.960 1.657 0.969", "Si -1.213 -0.121 1.299", "N -0.495 -1.907 1.505", "F -2.304 -0.375 2.521", "N 0.131 0.597 2.158", "Si 1.828 0.669 1.896", "O -1.530 -3.046 -1.302", "O 1.030 -2.352 -0.880", "P 1.220 -0.929 -1.398", "O 0.693 0.110 -0.400", "O 2.852 -0.764 -1.431", "O 0.708 -0.710 -2.809", "O -2.023 -0.561 -0.093", "O 0.068 2.590 -0.997", "O 0.407 1.832 -3.706", "H -1.382 2.155 0.271", "H -2.918 1.627 0.608", "H -0.015 -2.009 2.402", "H -0.174 1.112 2.985", "H 0.385 1.658 -0.794", "H 2.376 1.083 3.229", "H 2.347 1.698 0.958", "H 2.461 -0.638 1.599", "H -1.752 -2.983 -2.242", "H 3.127 0.117 -1.731", "H -1.223 -2.627 1.473", "H -1.966 2.238 1.812", "H -1.858 -1.438 -0.504", "H 0.183 -2.139 0.750", "H -0.548 -2.891 -1.256", "H 0.739 3.175 -0.617", "H 0.272 2.284 -2.847", "H 0.533 0.888 -3.426"], "saddle 11": ["N -0.063 -2.048 -1.340", "Si 0.860 -0.336 -1.033", "N 1.301 -1.119 0.743", "F 2.309 -1.084 -1.560", "N 1.730 1.241 -0.517", "Si 1.978 2.494 -1.718", "O 0.697 0.319 4.034", "O -2.487 1.586 0.678", "P -1.124 0.972 0.894", "O -0.683 0.249 -0.440", "O -1.078 -0.055 2.029", "O -0.005 2.057 1.120", "O 0.470 0.211 -2.623", "O -2.181 -2.313 0.834", "O -4.061 -0.459 -0.265", "H 0.566 -2.853 -1.410", "H -0.573 -1.999 -2.226", "H 2.119 -0.683 1.177", "H 0.871 1.771 0.425", "H -2.907 -1.819 0.395", "H 2.698 2.041 -2.933", "H 0.683 3.102 -2.094", "H 2.814 3.547 -1.079", "H 0.043 0.210 3.295", "H 1.232 1.081 3.768", "H 1.519 -2.117 0.687", "H -0.767 -2.253 -0.610", "H 2.610 1.063 -0.024", "H 0.522 -1.005 1.411", "H -1.747 -1.604 1.365", "H 1.119 -0.070 -3.282", "H -4.905 -0.451 0.210", "H -3.561 0.324 0.085"], "saddle 12": ["N -1.260 2.355 0.970", "Si -0.086 2.216 -0.306", "N 1.176 1.457 0.969", "F -1.206 2.838 -1.449", "N 0.007 0.672 -1.250", "Si -0.474 0.655 -2.965", "O -0.271 -4.456 1.078", "O -1.358 -1.142 -0.176", "P -1.467 -1.187 1.372", "O -2.540 -0.040 1.774", "O -0.138 -0.800 2.017", "O -2.042 -2.503 1.845", "O 1.782 -2.465 1.135", "O 1.075 3.356 -0.675", "O 2.530 -0.746 -0.859", "H -0.927 2.512 1.921", "H -2.043 2.980 0.783", "H 2.056 1.166 0.533", "H 1.425 2.125 1.705", "H -0.679 -0.188 -0.698", "H 0.034 -0.629 -3.506", "H -1.946 0.682 -3.072", "H 0.142 1.771 -3.714", "H -0.958 -3.792 1.352", "H 0.810 3.991 -1.355", "H 0.940 0.221 -1.162", "H 0.766 0.614 1.431", "H -0.562 -4.769 0.209", "H 1.219 -3.253 0.979", "H 2.780 -1.219 -1.667", "H 1.130 -1.817 1.517", "H 2.277 -1.453 -0.211", "H -2.189 0.846 1.476"]}, "run_times": ["search by a learned potential (OrbMol-v2) plus a model of solvation (33 atoms): 697 s on 32 vCPUs (AMD EPYC).", "convergence of saddles, with the descents to their ends, by B3LYP-D4 in C-PCM water, in PySCF, 15 runs (33 atoms): 507 to 1,437 s each on 16 vCPUs (AMD EPYC, Intel Xeon).", "relaxation of the lowest candidates by B3LYP-D4 in C-PCM water, in PySCF, 12 runs (33 atoms): 103 to 830 s each on 16 vCPUs (AMD EPYC, Intel Xeon).", "vibrations by B3LYP-D4 in C-PCM water, in PySCF, 22 runs (33 atoms): 924 to 2,502 s each on 32 vCPUs (AMD EPYC, Intel Xeon).", "def2-TZVPD single points in PySCF, in four functionals in SMD water, and in ωB97M-V also in C-PCM and a vacuum, 23 runs (33 atoms): 859 to 1,583 s each on 8 vCPUs (AMD EPYC, Intel Xeon).", "search by a learned potential (OrbMol-v2) plus a model of solvation, 3 runs (14 to 19 atoms): 185 to 856 s each on 16 vCPUs (AMD EPYC).", "relaxation of the lowest candidates by B3LYP-D4 in C-PCM water, in PySCF, 4 runs (3 to 14 atoms): 17 to 169 s each on 4 vCPUs (AMD EPYC).", "vibrations by B3LYP-D4 in C-PCM water, in PySCF, 2 runs (14 to 19 atoms): 147 to 264 s each on 16 vCPUs (AMD EPYC).", "relaxation of the lowest candidates by B3LYP-D4 in C-PCM water, in PySCF (19 atoms): 188 s on 8 vCPUs (AMD EPYC).", "search by a learned potential (OrbMol-v2) plus a model of solvation, 3 runs (3 to 10 atoms): 10 to 41 s each on 4 vCPUs (AMD EPYC).", "vibrations by B3LYP-D4 in C-PCM water, in PySCF, 3 runs (3 to 10 atoms): 7 to 106 s each on 4 vCPUs (AMD EPYC).", "def2-TZVPD single points in PySCF, in four functionals in SMD water, and in ωB97M-V also in C-PCM and a vacuum, 5 runs (3 to 19 atoms): 18 to 377 s each on 4 vCPUs (AMD EPYC)."]}